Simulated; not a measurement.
{"formula": "Sr2RhAuN", "space_group": "P4/mmm", "property": "relaxed structure and formation energy", "method": {"name": "r²SCAN", "program": "dft", "known_error": "On compounds other than oxides and halides in our tests, it missed measured formation enthalpies by 0.06 eV per atom and volumes by 1.6% on average. Its competing phases and elements may have used any of our builds. Put on one zero, their energies agreed within 0.13 meV per atom in nine of ten, but about one magnetic run in fifty ended in another state."}, "notes": ["A learned potential took the relaxation's first steps, and DFT finished it. No distortion of lower symmetry was looked for, except any that an order of spins or orbitals brings, so the crystal may be unstable against one.", "The values with spin–orbit coupling rest on a further run, with no atom moved. All the others leave it out.", "The hull is built from a list of measured and predicted phases of these elements, in the same method. Most of those were relaxed by a learned potential and then loosely by DFT, which in a few left the potential's cell as it was.", "In our tests the cohesive energies of 22 transition metals missed by 0.4 eV per atom on average, and a compound carries its elements' errors in proportion.", "The states at the Fermi level are averaged over about 0.1 eV.", "The formation energy is relative to fcc Sr (ferromagnetic in r²SCAN, unlike the real metal; the moments lower that metal by about 8 meV per Sr atom), fcc Rh, fcc Au and N₂ molecules.", "Our list of phases has no other structure of this formula, so none was compared."], "values": {"formation_energy_eV_per_atom": -0.749, "energy_above_hull_meV_per_atom": 0, "cohesive_energy_eV_per_atom": 4.2, "band_gap_eV": 0.0, "states_at_fermi_level_per_eV_per_atom": 0.39, "unenhanced_sommerfeld_coefficient_mJ_per_K2_per_mol_of_atoms": 0.92, "density_g_per_cm3": 7.41, "volume_Å3_per_atom": 21.92, "magnetic_order": "none", "formation_energy_with_spin_orbit_eV_per_atom": -0.741, "band_gap_with_spin_orbit_eV": 0.0, "states_at_fermi_level_with_spin_orbit_per_eV_per_atom": 0.39, "dimensions_of_bonding": 3, "is_polar": false, "nearest_neighbours_Å": {"Rh–N": 1.89, "Sr–N": 2.69, "Sr–Au": 3.29}, "neighbours": {"Sr": "2 N at 2.69 Å (180° apart), 4 Rh at 3.29 Å and 4 Au at 3.29 Å", "Rh": "2 N at 1.89 Å (180° apart) and 8 Sr at 3.29 Å", "Au": "8 Sr at 3.29 Å [cube]", "N": "2 Rh at 1.89 Å (180° apart) and 4 Sr at 2.69 Å [NRh₂Sr₄ octahedron]"}, "shortest_distances_of_other_pairs_Å": {"Sr–Sr": 3.78, "Rh–Rh": 3.78, "Au–Au": 3.78, "Rh–Au": 3.81}, "lowest_mixture_of_other_formulas": [{"formula": "SrRhN", "space_group": "P4_2/mmc", "share_of_atoms": 0.6, "formation_energy_eV_per_atom": -0.658, "structure_is_from": "Alexandria"}, {"formula": "SrAu", "space_group": "P2_1/m", "share_of_atoms": 0.4, "formation_energy_eV_per_atom": -0.822, "structure_is_from": "the Materials Project"}], "energy_above_that_mixture_meV_per_atom": -26}, "structure": {"cell": {"a": 5.382, "c": 3.784}, "sites": [["Sr", "2e", 0, 0.5, 0.5], ["Rh", "1a", 0, 0, 0], ["Au", "1c", 0.5, 0.5, 0], ["N", "1b", 0, 0, 0.5]], "relaxed_in": "r²SCAN", "before_relaxation": {"source": "a calculated one from the Open Quantum Materials Database", "space_group": "P4/mmm", "cell": {"a": 5.405, "c": 3.822}, "sites": [["Sr", "2e", 0, 0.5, 0.5], ["Rh", "1a", 0, 0, 0], ["Au", "1c", 0.5, 0.5, 0], ["N", "1b", 0, 0, 0.5]]}}, "notes_on_the_results": {"notes": ["The relaxed crystal is itself among the listed phases, one from OQMD.", "No lower state came from starting with parallel or opposed spins."]}, "run_times": {"relaxation_and_ground_state": ["The learned potential PET-MAD, first guess at the structure, which DFT may not use (5 atoms): 11 s on 4 vCPUs (AMD EPYC).", "r²SCAN single point, 12 runs: from 5 s (5 atoms, 72 k-points, spin-polarised) to 52 s (10 atoms, 160 k-points, spin-polarised, light settings) on 4 vCPUs, summing to 3.2 min.", "r²SCAN relaxation, 2 runs (5 atoms, 4 steps): 16 s (350 k-points) and 29 s (784 k-points) on 4 vCPUs (Intel Xeon).", "r²SCAN single point with band energies (5 atoms, 400 k-points, bands at 184 k-points): 11 s on 4 vCPUs (Intel Xeon).", "r²SCAN single point with density of states (5 atoms, 250 k-points, 2,000-point k-mesh for the density of states): 21 s on 4 vCPUs (Intel Xeon).", "r²SCAN+SOC single point with density of states (5 atoms, 250 k-points, 2,000-point k-mesh for the density of states): 24 s on 16 vCPUs (Intel Xeon).", "Together these used 25 vCPU-minutes."]}}